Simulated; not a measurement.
{"formula": "BaPaBr6", "space_group": "C2/m", "property": "magnetic ground state among collinear orders", "method": {"name": "r²SCAN+rVV10", "program": "dft", "known_error": "On compounds of Ce, Yb and the actinides in our tests, it told rightly whether a magnet has a net moment or is an antiferromagnet in 29 of 41, and gave moments to 30 of 43 that have no magnetic order. Its competing phases and elements may have used any of our builds. Put on one zero, their energies agreed within 0.13 meV per atom in nine of ten, but about one magnetic run in fifty ended in another state."}, "notes": ["The moments are spins alone, and a site's is that within a sphere whose radius is about 0.4 of its atom's shortest bond.", "The values with spin–orbit coupling rest on a further run, with no atom moved and the spins started along c. All the others leave it out.", "Few compounds of Pa have been made, so a missing competing phase is likelier than usual.", "A partly filled 5f shell has several states in r²SCAN, and a calculation can end in one that is up to 0.1 eV per atom above the lowest, with another gap and another ranking of the magnetic orders.", "The moments on protactinium are the spins alone, without the orbital moment, which opposes the spin and is usually as large or larger. The real moments on protactinium, and their order, may be quite different, or they may vanish.", "r²SCAN puts the filled 5f levels of protactinium too high and the empty ones too low, so the real gap may be much wider than r²SCAN's, as it was by 1.5 to 2 eV in our tests of three dioxides.", "With spin–orbit coupling a gap in r²SCAN+rVV10 is usually too narrow, so it needn't be nearer the real one than the gap without."], "caution": "Some of these results are doubtful; see the notes after them.", "values": {"magnetic_order": "ferromagnetic", "kind_of_order_is_decided_in_this_method": false, "net_moment_μB_per_formula_unit": 1.0, "magnetisation_T": 0.038, "site_moments_μB": {"Pa": 0.96}, "with_spin_orbit": {"sizes_of_spin_moments_μB": {"Pa": 0.89}, "net_spin_moment_μB_per_formula_unit": 0.94}, "without_it_on_the_same_k_points": {"sizes_of_spin_moments_μB": {"Pa": 0.96}, "net_spin_moment_μB_per_formula_unit": 1.0}, "list_of_orders": [{"order": "spins opposed in none of the Pa–Pa pairs at 6.87 Å and all at 7.22 Å", "energy_meV_per_magnetic_atom": -0.1}, {"order": "spins opposed in all of the Pa–Pa pairs at 6.87 Å and none at 7.22 Å", "energy_meV_per_magnetic_atom": -0.1}, {"order": "spins opposed in half of the Pa–Pa pairs at 6.87 Å and none at 7.22 Å", "energy_meV_per_magnetic_atom": -0.1}, {"order": "spins opposed in half of the Pa–Pa pairs at 6.87 Å and all at 7.22 Å", "energy_meV_per_magnetic_atom": 0.0}, {"order": "parallel spins", "energy_meV_per_magnetic_atom": 0}]}, "structure": {"cell": {"a": 7.718, "b": 11.376, "c": 7.223, "beta": 104.54}, "sites": [["Ba", "2a", 0, 0, 0], ["Pa", "2d", 0, 0.5, 0.5], ["Br", "4i", 0.225, 0, 0.6858], ["Br", "8j", 0.1868, 0.3292, 0.7541]], "relaxed_in": "r²SCAN+rVV10", "starting_structure": "a calculated one from the Alexandria database"}, "ground_state": {"method": "r²SCAN+rVV10", "program": "dft", "energy_above_hull_meV_per_atom": 57}, "notes_on_the_results": {"notes": ["By their coarse meshes of k-points, the list's energies can be several meV off.", "The lowest orders that were compared lie within 1 meV per magnetic atom of each other, so in this method the crystal would order only below about 10 K, if at all, unless other pairs of spins couple more strongly.", "The magnetic order is undecided, since the lowest states are too close to rank with confidence. One of them has opposed spins and no net moment, and the values are for another.", "No state is clearly lower than this one, of those found from 11 collinear starts. The list's distances and energies, per Pa, are from rougher runs with fewer k-points, on the structure relaxed from parallel spins. With the full k-points, and relaxed only where that promised a gain, the best other state lies 0.1 meV per Pa lower. That is so slight that parallel spins are shown by convention. The gap depends on the order: in r²SCAN+rVV10 and on the same k-points, another state, with opposed spins and no net moment, has a gap that is 0.07 eV wider. The list leaves out further states, from 0.0 up."]}}